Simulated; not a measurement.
{"formula": "Ti2NbGa3", "space_group": "Cmmm", "property": "orbital make-up of the electronic states", "method": {"name": "r²SCAN, with Löwdin's projections of the states", "program": "our DFT code", "known_error": "In our tests on 61 crystals, our DFT code and VASP agreed within 0.05 eV on a centre and 1 point on a share nine times in ten, but another choice of orbitals often changes a share by 10 to 60% of itself, and typically moves a centre by 0.1 eV, or by 0.3 for an early metal's d and 0.7 for a metal's p."}, "notes": ["Our DFT code projects the states on free atoms' orbitals, made orthogonal by Löwdin's method, and our own script averages over energy, so counts and shares are approximate.", "A shell's centre is the mean energy of the middle 80% of its filled states, over all its element's atoms, and its marks are the means around their 10% and 90% points. Its count includes its share of the bonds, so a formally empty shell has one too.", "Energies are from the Fermi level, and states are counted down to −17 eV. A shell may have gaps between its marks, so its centre is a mean and needn't be a level. Weight in a distant band can pull a mark far out, and the centre too.", "Densities of states are of both spins, and are converged to about 5%, except beside narrow peaks and in dips. Those at the Fermi level are averaged over about 0.1 eV, so beside a steep edge they take in its tail.", "The rest of the states lies in shells that aren't named, such as most elements' outer s, or in no orbital, as between the atoms. Most metals' empty p shells aren't projected on, so their neighbours' counts and shares take in part of that weight."], "structure": {"cell": {"a": 3.965, "b": 11.907, "c": 3.989}, "sites": [["Ti", "4i", 0, 0.3332, 0], ["Nb", "2a", 0, 0, 0], ["Ga", "2c", 0.5, 0, 0.5], ["Ga", "4j", 0, 0.1691, 0.5]], "relaxed_in": "r²SCAN", "starting_structure": "a calculated one from the Alexandria database"}, "values": {"filled_shells": {"Ti 3d": {"electrons_per_atom": 2.9, "centre_eV": -1.63, "lower_mark_eV": -4.7, "upper_mark_eV": -0.3}, "Nb 4d": {"electrons_per_atom": 4.4, "centre_eV": -2.29, "lower_mark_eV": -5.6, "upper_mark_eV": -0.7}, "Ga 4s": {"electrons_per_atom": 1.0, "centre_eV": -7.2, "lower_mark_eV": -9.7, "upper_mark_eV": -3.6}, "Ga 4p": {"electrons_per_atom": 2.3, "centre_eV": -3.43, "lower_mark_eV": -7.8, "upper_mark_eV": -1.1}}, "states_at_the_fermi_level_per_eV_per_atom": 0.5, "mean_states_per_eV_per_atom_in_ranges_from_the_fermi_level": {"−1.5 to 0 eV": 0.64, "−0.3 to 0 eV": 0.52, "0 to 0.3 eV": 0.5, "0 to 1.5 eV": 0.66}, "shares_at_the_fermi_level_percent": {"Ti 3d": 62, "Nb 4d": 20, "Ga 4p": 12, "Ga 4s": 2, "the rest": 5}, "states_at_the_fermi_level_per_eV_per_atom_of_its_element": {"Ti 3d": 0.93, "Nb 4d": 0.6, "Ga 4s": 0.022, "Ga 4p": 0.12}}, "ground_state": {"method": "r²SCAN", "program": "our DFT code", "energy_above_hull_meV_per_atom": 26, "magnetic_order": "none"}, "notes_on_the_results": {"notes": ["Within 1.5 eV of the Fermi level the density of states, per eV and atom and averaged over about 0.1 eV, is highest (1.02) at the upper end of that range. Within 1.5 eV of the Fermi level it is lowest (0.45) at +0.40 eV."]}, "run_times": {"this_property": ["Our DFT code, r²SCAN single point with density of states (6 atoms, 900 k-points, 5,508-point k-mesh for the density of states): 21 s on 16 vCPUs (AMD EPYC)."]}}